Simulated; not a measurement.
{"reaction": "IrCp(CO)(NCMe) → IrCp(CO) + MeCN", "what": "Loss of NCMe from (acetonitrile)(carbonyl)(cyclopentadienyl)iridium as a neutral molecule, in the gas", "ligands": {"Cp": "cyclopentadienyl", "CO": "carbonyl", "NCMe": "acetonitrile"}, "about": "Each species is calculated as one uncharged molecule in vacuum, in its lowest form found, whatever its form in a real solid, liquid or vapour. Molecules are chosen to fill series, and some have never been made.", "series": ["Loss of NCMe from MCp(CO)(NCMe) as a neutral molecule, in the gas", "Loss of L from IrCp(CO)L as a neutral molecule, in the gas"], "method": {"program": "The DFT code, in Gaussian basis sets, with all electrons and scalar relativity (X2C).", "structures": "Shapes, conformers and spins were searched with the learned potential OrbMol-v2. The lowest few of each spin were then relaxed in PBE0-D3(BJ), which also gave the harmonic vibrations. That used x2c-TZVPPall on C and H, and the energies' basis on other atoms.", "energies": "Single points on those structures, each with a search for lower electronic states, in x2c-TZVPPall (quadruple zeta from K on) with added diffuse functions, and with no counterpoise correction. Open shells are unrestricted, and so is a singlet where that lowers it. Each species has the spin that is lowest in ωB97M-V, which is the main method. ωB97M(2) is a double hybrid. Its second-order term can fail badly for a partly filled d shell, above all in the first row.", "CCSD(T)": "On restricted Hartree–Fock orbitals, in x2c-TZVPPall, plus MP2's change on going to x2c-QZVPPall with added diffuse functions. Hf to Hg instead have cc-pwCVTZ-PP and cc-pwCVQZ-PP, with core potentials. The valence is correlated, with any shells just under it, and the rest is frozen. It isn't extrapolated to a complete basis.", "thermal_terms": "An ideal gas at 1 bar, of rigid rotors with PBE0-D3(BJ)'s unscaled harmonic vibrations. The entropy of modes under about 100 cm⁻¹ is damped by Grimme's formula. Only one conformer counts, so entropies and free energies of floppy molecules are rough. All the methods share these terms, and the spin–orbit shift.", "charges_and_bond_orders": "Intrinsic charges and spin populations come from the DFT code's own form of intrinsic atomic orbitals, and bond orders are Wiberg–Mayer indices in similar orbitals.", "spin_orbit_coupling": "Its shift is that of self-consistent two-component PBE0, in a triple-zeta basis with spin–orbit core potentials on heavy atoms. A light degenerate radical has its first-order lowering instead, and a free F, Cl or Br atom has its hydride's shift plus that lowering (an atom's from the DFT code's built-in PBE atom)."}, "check_against_measurements": "This reaction counts as unchecked, as the check had too few cases like it. On 25 measured binding enthalpies of neutral ligands (mostly CO on transition metals, and amines and ethers on group 13), ωB97M-V is off by a mean of 13 kJ/mol (12%), and misses the marks that were set beforehand.", "check_of_the_search": "Of 139 random reactions that were searched again, with 2.5 times the effort and other random starts, 0 of 263 species and 2 of 32 saddles came out over 4 kJ/mol lower. The largest fall in a barrier was 41 kJ/mol (13%). The reaction enthalpies moved by a mean of 0.1 kJ/mol (0.04%). That leaves out 1 whose repeat hadn't ended.", "doubts": ["Some of these results are doubtful; see the notes after them."], "products_less_reactants": {"enthalpy_at_298_K_kJ_per_mol": {"ωB97M-V": 146.7, "PBE0-D3(BJ)": 163.0, "r²SCAN-D4": 158.8, "ωB97M(2)": 172.1, "CCSD(T)": 161.1}, "agreement": "The 5 values agree on its sign. They span 25 kJ/mol, or 17% of ωB97M-V's.", "its_parts_kJ_per_mol": {"ωB97M-V electronic energy": 161.6, "spin–orbit shift": -8.4, "PBE0-D3(BJ) zero-point energy": -6.5, "heating to 298 K": 0.0}, "PBE0-D3(BJ)_entropy_at_298_K_J_per_mol_K": 160, "ωB97M-V_Gibbs_energy_at_1_bar_kJ_per_mol": {"298 K": 99, "500 K": 65, "700 K": 31}, "D3(BJ)_dispersion's_part_of_PBE0's_value_kJ_per_mol": 10.5}, "the_broken_bond_in_PBE0-D3(BJ)": {"ligand": "NCMe", "distances_Å": {"Ir–N": 1.947}, "bond_order": 0.6, "relaxed_force_constant_N_per_m": 267, "ligand's_intrinsic_charge_e": 0.06, "ligand's_Bader_charge_e": -0.05, "electronic_energy_to_part_the_unrelaxed_fragments_kJ_per_mol": 187, "their_relaxation_afterwards_kJ_per_mol": {"the rest": -10, "the ligand": 0}}, "ceilings_on_the_rate": {"method": "A rough ceiling, as no path was searched: the equilibrium constant, times the rate at which the two products would rejoin if every collision of hard spheres 5 Å across did so, and at most kT/h. A barrier to rejoining, a change of spin or the need to line up makes the real rate lower, perhaps by powers of ten. It's the forward rate alone, in the high-pressure limit, so a small molecule at a reactor's pressure can be far slower, and a surface far faster. The rates aren't checked against measurements, and an error of 10 kJ/mol changes one 8-fold at 300 °C. The methods share their entropies, whose error can be tenfold too, and isn't in the spread.", "200 °C": {"log10_of_the_rate_per_s": {"ωB97M-V": 2.2, "PBE0-D3(BJ)": 0.4, "r²SCAN-D4": 0.8, "ωB97M(2)": -0.6, "CCSD(T)": 0.6}, "spread_across_methods_in_powers_of_ten": 2.8, "in_ωB97M-V": {"set_by": "the products' parting", "ΔH_kJ_per_mol": 145, "log10_of_the_prefactor_of_exp(−ΔH/RT)_per_s": 18.1}}, "300 °C": {"log10_of_the_rate_per_s": {"ωB97M-V": 5.0, "PBE0-D3(BJ)": 3.5, "r²SCAN-D4": 3.9, "ωB97M(2)": 2.7, "CCSD(T)": 3.7}, "spread_across_methods_in_powers_of_ten": 2.3, "in_ωB97M-V": {"set_by": "the products' parting", "ΔH_kJ_per_mol": 143, "log10_of_the_prefactor_of_exp(−ΔH/RT)_per_s": 18.1}}, "400 °C": {"log10_of_the_rate_per_s": {"ωB97M-V": 7.0, "PBE0-D3(BJ)": 5.7, "r²SCAN-D4": 6.1, "ωB97M(2)": 5.0, "CCSD(T)": 5.9}, "spread_across_methods_in_powers_of_ten": 2.0, "in_ωB97M-V": {"set_by": "the products' parting", "ΔH_kJ_per_mol": 142, "log10_of_the_prefactor_of_exp(−ΔH/RT)_per_s": 18.0}}}, "species": [{"species": "IrCp(CO)(NCMe)", "name": "(acetonitrile)(carbonyl)(cyclopentadienyl)iridium", "formula": "C8H8IrNO", "spin": "singlet", "spins_tried": ["singlet", "triplet"], "starts_relaxed": {"by the learned potential": 37, "by DFT, until clearly higher": 2}}, {"species": "IrCp(CO)", "name": "carbonyl(cyclopentadienyl)iridium", "formula": "C6H5IrO", "spin": "triplet", "⟨S²⟩_in_ωB97M-V": 2.006, "spins_tried": ["singlet", "triplet"], "electronic_energies_of_other_low_spins_over_this_one_kJ_per_mol": {"broken-symmetry singlet (a mixture of spins, with ⟨S²⟩ = 0.63 in ωB97M-V)": {"ωB97M-V": 8.4, "PBE0-D3(BJ)": 7.5, "r²SCAN-D4": 9.2, "ωB97M(2)": 5.5}}, "starts_relaxed": {"by the learned potential": 82, "by DFT, until clearly higher": 2}}, {"species": "MeCN", "name": "acetonitrile", "formula": "C2H3N", "smiles": "CC#N", "spin": "singlet"}], "notes_on_the_results": {"doubts": ["In ωB97M-V the broken-symmetry singlet (a mixture of spins, with ⟨S²⟩ = 0.63 in ωB97M-V) of IrCp(CO) is only 8 kJ/mol higher, which is too little to be sure of its spin."]}, "run_times": ["search over shapes, conformers and spins, with the learned potential OrbMol-v2, 3 runs (6 to 19 atoms): 12 to 153 s each on 4 vCPUs (AMD EPYC).", "PBE0-D3(BJ) relaxations and vibrations, in the DFT code, 2 runs (13 to 19 atoms): 584 s each on 8 vCPUs (AMD EPYC).", "single points in four functionals, with PBE0's charges and bond orders, in the DFT code, 3 runs (13 to 19 atoms): 198 to 322 s each on 8 vCPUs (AMD EPYC).", "PBE0-D3(BJ) relaxations and vibrations, in the DFT code (6 atoms): 22 s on 4 vCPUs (AMD EPYC).", "single points in four functionals, with PBE0's charges and bond orders, in the DFT code (6 atoms): 14 s on 4 vCPUs (AMD EPYC).", "PBE0 single points without and with spin–orbit coupling, in the DFT code (19 atoms): 16 s on 8 vCPUs (AMD EPYC).", "CCSD(T) in a triple-zeta basis, and MP2 in a quadruple-zeta one, in the DFT code (19 atoms): 26 s on one H200.", "PBE0 single points without and with spin–orbit coupling, in the DFT code, 2 runs (6 to 13 atoms): 4 to 84 s each on 4 vCPUs (AMD EPYC).", "CCSD(T) in a triple-zeta basis, and MP2 in a quadruple-zeta one, in the DFT code, in which at least one calculation stopped for want of memory (13 atoms): 195 s on 16 vCPUs (AMD EPYC).", "CCSD(T) in a triple-zeta basis, and MP2 in a quadruple-zeta one, in the DFT code (13 atoms): 778 s on 32 vCPUs (AMD EPYC).", "CCSD(T) in a triple-zeta basis, and MP2 in a quadruple-zeta one, in the DFT code (6 atoms): 6 s on 4 vCPUs (AMD EPYC).", "PBE0-D3(BJ) single points of the two unrelaxed fragments, in the DFT code (13 atoms): 11 s on 8 vCPUs (AMD EPYC)."]}